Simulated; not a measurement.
{"formula": "Bi4O5F2", "space_group": "P2_1", "property": "orbital make-up of the electronic states", "method": {"name": "r²SCAN, with Löwdin's projections of the states", "program": "our DFT code", "known_error": "In our tests on 61 crystals, our DFT code and VASP agreed within 0.05 eV on a centre and 1 point on a share nine times in ten, but another choice of orbitals often changes a share by 10 to 60% of itself, and typically moves a centre by 0.1 eV, or by 0.3 for an early metal's d and 0.7 for a metal's p."}, "notes": ["Our DFT code projects the states on free atoms' orbitals, made orthogonal by Löwdin's method, and our own script averages over energy, so counts and shares are approximate.", "A shell's centre is the mean energy of the middle 80% of its filled states, over all its element's atoms, and its marks are the means around their 10% and 90% points. Its count includes its share of the bonds, so a formally empty shell has one too.", "What a shell has below the lowest energy that is counted, as in the 2s bands of N, O and F, is left out, so its count can be short.", "Energies are from the valence-band top, and states are counted down to −12 eV, or −17 for Bi 6s. A shell may have gaps between its marks, so its centre is a mean and needn't be a level. Weight in a distant band can pull a mark far out, and the centre too.", "The shares of the highest filled and the lowest empty state are means over any states that are degenerate with them. Those within 0.3 eV can differ, since a flatter band nearby can outweigh that state.", "The rest of the states lies in shells that aren't named, such as most elements' outer s, or in no orbital, as between the atoms.", "These states are calculated without spin–orbit coupling, which would split Bi 6p.", "The remaining notes are on the crystal's structure and ground state.", "With spin–orbit coupling a gap in r²SCAN is usually too narrow, so it needn't be nearer the real one than the gap without."], "caution": "The crystal's structure or ground state is in some doubt; see the notes after the results.", "values": {"filled_shells": {"Bi 6s": {"electrons_per_atom": 1.7, "centre_eV": -8.03, "lower_mark_eV": -9.9, "upper_mark_eV": -1.1}, "Bi 6p": {"electrons_per_atom": 1.4, "centre_eV": -3.2, "lower_mark_eV": -4.9, "upper_mark_eV": -0.9}, "O 2p": {"electrons_per_atom": 5.0, "centre_eV": -2.29, "lower_mark_eV": -5.9, "upper_mark_eV": -0.6}, "F 2p": {"electrons_per_atom": 5.7, "centre_eV": -2.73, "lower_mark_eV": -4.2, "upper_mark_eV": -1.4}}, "shares_within_0.3_eV_of_the_valence_band_top_percent": {"O 2p": 73, "Bi 6s": 14, "Bi 6p": 8, "F 2p": 4, "the rest": 2}, "shares_within_0.3_eV_of_the_conduction_band_bottom_percent": {"Bi 6p": 66, "O 2p": 16, "Bi 6s": 3, "F 2p": 1, "the rest": 14}, "shares_of_the_highest_filled_state_percent": {"O 2p": 74, "Bi 6s": 15, "Bi 6p": 7, "F 2p": 2, "the rest": 2}, "shares_of_the_lowest_empty_state_percent": {"Bi 6p": 65, "O 2p": 17, "Bi 6s": 3, "F 2p": 1, "the rest": 14}}, "structure": {"cell": {"a": 12.208, "b": 5.304, "c": 12.334, "beta": 99.2}, "sites": [["Bi", "2a", 0.0634, 0.0341, 0.4275], ["Bi", "2a", 0.1062, 0.0033, 0.7311], ["Bi", "2a", 0.2607, 0.5283, 0.2404], ["Bi", "2a", 0.2451, 0.5034, 0.5961], ["Bi", "2a", 0.2681, 0.5376, 0.8895], ["Bi", "2a", 0.422, 0.0214, 0.4037], ["Bi", "2a", 0.4204, 0, 0.0631], ["Bi", "2a", 0.4282, 1.0598, 0.762], ["O", "2a", 0.0855, 0.7755, 0.5782], ["O", "2a", 0.0847, 0.2702, 0.5803], ["O", "2a", 0.2546, 0.2624, 0.7429], ["O", "2a", 0.2538, 0.76, 0.7418], ["O", "2a", 0.3884, 0.6017, 0.1449], ["O", "2a", 0.3112, 0.1516, 0.268], ["O", "2a", 0.3647, 0.6472, 0.3833], ["O", "2a", 0.4207, 0.7695, 0.9173], ["O", "2a", 0.4201, 0.2814, 0.9072], ["O", "2a", 0.4478, 0.4452, 0.6876], ["F", "2a", -0.0509, 1.0645, 0.2263], ["F", "2a", 0.1179, 0.4769, 0.3721], ["F", "2a", 0.2216, -0.0332, 0.9452], ["F", "2a", 0.2782, 0.0563, 0.53]], "relaxed_in": "r²SCAN", "starting_structure": "a calculated one from the Alexandria database"}, "ground_state": {"method": "r²SCAN", "program": "our DFT code", "energy_above_hull_meV_per_atom": 22, "magnetic_order": "none"}, "notes_on_the_results": {"notes": ["The remaining notes are on the crystal's structure and ground state.", "The crystal's relaxation moved far from the starting structure.", "The ground state's band edges weren't searched for again with spin–orbit coupling, so its gap with that may be too wide.", "Without spin–orbit coupling, a wide gap in r²SCAN of an oxide of Bi is typically within about 10% of the measured edge of absorption."]}, "run_times": {"this_property": ["Our DFT code, r²SCAN single point with density of states (44 atoms, 45 k-points, 275-point k-mesh for the density of states): 11 min on 16 vCPUs (Intel Xeon)."]}}